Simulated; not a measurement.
{"formula": "Y2Ru3Sn5", "space_group": "Ibam", "property": "Mössbauer parameters", "of": {"nucleus": "99Ru"}, "method": {"name": "r²SCAN", "program": "dft", "known_error": "In our tests its isomer shifts missed 11 measured ones by 0.06 mm/s on average, of a range of 1.9."}, "notes": ["The parameters are for atoms at rest. Velocities are for the γ ray of 89.4 keV. The coupling is eQVzz, for the excited level's tabulated quadrupole moment Q of +231 mb (Stone, IAEA, INDC(NDS)-0833, 2021). A site's number counts its element's sites in the structure's order.", "The isomer shift is against Ru metal, from the density at the nucleus by a straight line that is fitted to the measured shifts of 11 sites. Four of those are complex ions, which we calculated in salts of our own choice. We haven't compared this nucleus's calculated couplings with measured ones.", "Spin–orbit coupling is left out, which can move the gradients at and beside Sn. In our tests it moved some heavy elements' by next to nothing, and Bi's in Bi₂Se₃ by over half."], "structure": {"cell": {"a": 10.45, "b": 13.424, "c": 6.088}, "sites": [["Y", "8j", 0.2234, 0.3444, 0], ["Ru", "4a", 0, 0, 0.25], ["Ru", "8j", 0.0883, 0.6502, 0], ["Sn", "4b", 0.5, 0, 0.25], ["Sn", "8g", 0, 0.2042, 0.25], ["Sn", "8j", 0.1856, 0.0748, 0]], "relaxed_in": "r²SCAN", "starting_structure": "a guess, made by putting other elements into another crystal's structure, and relaxing or resizing it with learned potentials"}, "values": {"sites": {"Ru1": {"isomer_shift_mm_per_s": -0.67, "quadrupole_coupling_mm_per_s": -0.34, "Vzz_1e21_V_per_m2": -4.39, "asymmetry": 0.48, "Vzz_axis": "along c"}, "Ru2": {"isomer_shift_mm_per_s": -0.56, "quadrupole_coupling_mm_per_s": -0.43, "Vzz_1e21_V_per_m2": -5.52, "asymmetry": 0.37, "Vzz_axis": "along a"}}, "mean_isomer_shift_mm_per_s": -0.6}, "ground_state": {"method": "r²SCAN", "program": "dft", "energy_above_hull_meV_per_atom": 39, "magnetic_order": "none"}, "notes_on_the_results": {"notes": ["By Löwdin's projections, Ru1's d orbitals hold 7.61 electrons, and dxy + dx²−y² − (dxz + dyz)/2 − dz² is −0.06, with z along the axis of Vzz; Ru2's d orbitals hold 7.65 electrons, and dxy + dx²−y² − (dxz + dyz)/2 − dz² is −0.17, with z along the axis of Vzz. These counts move charge from anions to cations, so they compare only between sites with like neighbours, and to about 0.03 electron. A positive imbalance makes Vzz more positive, but uneven p orbitals, which aren't counted, often outweigh it."]}, "run_times": {"this_property": ["r²SCAN single point with electric field gradients, 2 runs (20 atoms): 18 s (256 k-points) and 20 s (432 k-points) on 16 vCPUs.", "r²SCAN single point (20 atoms, 256 k-points): 51 s on 16 vCPUs (Intel Xeon).", "Together these used 24 vCPU-minutes."]}}